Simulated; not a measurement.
{"reaction": "P(OtBu)3 → P(OtBu)2 + OtBu", "what": "Loss of OtBu from tris(tert-butoxy)phosphine as a radical, in the gas", "ligands": {"OtBu": "tert-butoxo"}, "about": "Each species is calculated as one uncharged molecule in vacuum, in its lowest form found, whatever its form in a real solid, liquid or vapour. Molecules are chosen to fill series, and some have never been made.", "series": ["Loss of OtBu from M(OtBu)3 as a radical, in the gas", "Loss of X from PX3 as a radical, in the gas", "Loss of OtBu from P(OtBu)Z2 as a radical, in the gas"], "method": {"program": "The DFT code, in Gaussian basis sets, with all electrons and scalar relativity (X2C).", "structures": "Shapes, conformers and spins were searched with the learned potential OrbMol-v2. The lowest few of each spin were then relaxed in PBE0-D3(BJ), which also gave the harmonic vibrations. That used x2c-TZVPPall on C and H, and the energies' basis on other atoms.", "energies": "Single points on those structures, each with a search for lower electronic states, in x2c-TZVPPall (quadruple zeta from K on) with added diffuse functions, and with no counterpoise correction. Open shells are unrestricted, and so is a singlet where that lowers it. Each species has the spin that is lowest in ωB97M-V, which is the main method. ωB97M(2) is a double hybrid.", "CCSD(T)": "On restricted Hartree–Fock orbitals, in x2c-TZVPPall, plus MP2's change on going to x2c-QZVPPall with added diffuse functions. Hf to Hg instead have cc-pwCVTZ-PP and cc-pwCVQZ-PP, with core potentials. The valence is correlated, with any shells just under it, and the rest is frozen. It isn't extrapolated to a complete basis.", "thermal_terms": "An ideal gas at 1 bar, of rigid rotors with PBE0-D3(BJ)'s unscaled harmonic vibrations. The entropy of modes under about 100 cm⁻¹ is damped by Grimme's formula. Only one conformer counts, so entropies and free energies of floppy molecules are rough. All the methods share these terms, and the spin–orbit shift.", "charges_and_bond_orders": "Intrinsic charges and spin populations come from the DFT code's own form of intrinsic atomic orbitals, and bond orders are Wiberg–Mayer indices in similar orbitals.", "spin_orbit_coupling": "Only degenerate radicals' first-order lowering is counted, from their PBE0 orbitals, or for a free atom from the DFT code's built-in PBE atom."}, "check_against_measurements": "This reaction counts as unchecked, as the check had too few cases like it. On 36 measured main-group bond enthalpies (nearly all to H, halogens or alkyls, and none of them to Ga or In), ωB97M-V is off by a mean of 10 kJ/mol (3.1%), and passes the marks that were set beforehand.", "check_of_the_search": "Of 139 random reactions that were searched again, with 2.5 times the effort and other random starts, 0 of 263 species and 2 of 32 saddles came out over 4 kJ/mol lower. The largest fall in a barrier was 41 kJ/mol (13%). The reaction enthalpies moved by a mean of 0.1 kJ/mol (0.04%). That leaves out 1 whose repeat hadn't ended.", "products_less_reactants": {"enthalpy_at_298_K_kJ_per_mol": {"ωB97M-V": 384.6, "PBE0-D3(BJ)": 357.9, "r²SCAN-D4": 351.1, "ωB97M(2)": 386.0, "CCSD(T)": 386.9}, "agreement": "The 5 values agree on its sign. They span 36 kJ/mol, or 9% of ωB97M-V's.", "its_parts_kJ_per_mol": {"ωB97M-V electronic energy": 397.2, "spin–orbit shift": -0.8, "PBE0-D3(BJ) zero-point energy": -14.5, "heating to 298 K": 2.5}, "PBE0-D3(BJ)_entropy_at_298_K_J_per_mol_K": 211, "ωB97M-V_Gibbs_energy_at_1_bar_kJ_per_mol": {"298 K": 322, "500 K": 277, "700 K": 232}, "D3(BJ)_dispersion's_part_of_PBE0's_value_kJ_per_mol": 22.6}, "the_broken_bond_in_PBE0-D3(BJ)": {"ligand": "OtBu", "distances_Å": {"P–O": 1.64}, "bond_order": 0.8, "relaxed_force_constant_N_per_m": 379, "ligand's_intrinsic_charge_e": -0.41, "ligand's_Bader_charge_e": -0.77, "electronic_energy_to_part_the_unrelaxed_fragments_kJ_per_mol": 383, "their_relaxation_afterwards_kJ_per_mol": {"the rest": -6, "the ligand": -7}}, "ceilings_on_the_rate": {"method": "A rough ceiling, as no path was searched: the equilibrium constant, times the rate at which the two products would rejoin if every collision of hard spheres 5 Å across did so, and at most kT/h. A barrier to rejoining, a change of spin or the need to line up makes the real rate lower, perhaps by powers of ten. It's the forward rate alone, in the high-pressure limit, so a small molecule at a reactor's pressure can be far slower, and a surface far faster. The rates aren't checked against measurements, and an error of 10 kJ/mol changes one 8-fold at 300 °C. The methods share their entropies, whose error can be tenfold too, and isn't in the spread.", "200 °C": {"log10_of_the_rate_per_s": {"ωB97M-V": -21.5, "PBE0-D3(BJ)": -18.5, "r²SCAN-D4": -17.8, "ωB97M(2)": -21.6, "CCSD(T)": -21.7}, "spread_across_methods_in_powers_of_ten": 4.0, "in_ωB97M-V": {"set_by": "the products' parting", "ΔH_kJ_per_mol": 384, "log10_of_the_prefactor_of_exp(−ΔH/RT)_per_s": 20.9}}, "300 °C": {"log10_of_the_rate_per_s": {"ωB97M-V": -14.0, "PBE0-D3(BJ)": -11.6, "r²SCAN-D4": -11.0, "ωB97M(2)": -14.2, "CCSD(T)": -14.3}, "spread_across_methods_in_powers_of_ten": 3.3, "in_ωB97M-V": {"set_by": "the products' parting", "ΔH_kJ_per_mol": 383, "log10_of_the_prefactor_of_exp(−ΔH/RT)_per_s": 20.8}}, "400 °C": {"log10_of_the_rate_per_s": {"ωB97M-V": -8.8, "PBE0-D3(BJ)": -6.8, "r²SCAN-D4": -6.2, "ωB97M(2)": -8.9, "CCSD(T)": -9.0}, "spread_across_methods_in_powers_of_ten": 2.8, "in_ωB97M-V": {"set_by": "the products' parting", "ΔH_kJ_per_mol": 382, "log10_of_the_prefactor_of_exp(−ΔH/RT)_per_s": 20.8}}}, "species": [{"species": "P(OtBu)3", "name": "tris(tert-butoxy)phosphine", "formula": "C12H27O3P", "spin": "singlet", "starts_relaxed": {"by the learned potential": 48, "by DFT, until clearly higher": 2}, "in_PBE0-D3(BJ)": {"bonds_to_the_centre": [{"ligand": "OtBu", "count": 2, "distances_Å": {"P–O": 1.64}, "bond_order": 0.8, "relaxed_force_constant_N_per_m": 379, "ligand's_intrinsic_charge_e": -0.41}, {"ligand": "OtBu", "count": 1, "distances_Å": {"P–O": 1.606}, "bond_order": 0.87, "relaxed_force_constant_N_per_m": 447, "ligand's_intrinsic_charge_e": -0.4}], "angles_degrees": {"O–P–O": [96, 100, 104]}, "centre's_charge_e": {"intrinsic": 1.2, "Bader": 2.3}, "dipole_moment_D": 0.92, "highest_filled_level_eV": -6.36, "orbital_gap_eV": 6.16, "zero_point_energy_kJ_per_mol": 998.6, "entropy_at_298_K_J_per_mol_K": 609, "strongest_harmonic_infrared_bands_[cm⁻¹,km/mol]": [[959, 366], [992, 407], [1211, 263], [1392, 137], [3138, 257]], "atoms_Å": "P 0.000 0.000 0.000; C 2.896 2.426 -1.051; C 1.599 1.694 -1.343; C 0.463 2.686 -1.543; C 1.758 0.799 -2.564; O 1.369 0.886 -0.173; H 3.701 1.712 -0.872; H 2.787 3.050 -0.163; H 3.174 3.063 -1.893; H -0.478 2.172 -1.749; H 0.684 3.344 -2.385; H 0.328 3.298 -0.650; H 1.995 1.399 -3.445; H 2.566 0.084 -2.405; H 0.838 0.247 -2.763; C -1.809 2.722 2.139; C -0.902 1.505 2.188; C -1.447 0.473 3.161; C 0.512 1.914 2.564; O -0.977 0.949 0.851; H -1.860 3.198 3.120; H -2.816 2.431 1.839; H -1.432 3.449 1.419; H -2.445 0.158 2.853; H -1.513 0.901 4.163; H -0.799 -0.401 3.194; H 0.498 2.356 3.563; H 0.905 2.653 1.866; H 1.184 1.058 2.571; C 1.993 -2.377 -0.192; C 0.972 -2.322 0.933; C 1.593 -2.787 2.237; C -0.257 -3.151 0.597; O 0.575 -0.960 1.188; H 2.360 -3.397 -0.316; H 1.550 -2.060 -1.138; H 2.837 -1.722 0.029; H 2.457 -2.170 2.486; H 1.916 -3.826 2.157; H 0.869 -2.711 3.050; H 0.016 -4.199 0.459; H -0.989 -3.086 1.404; H -0.725 -2.794 -0.322"}}, {"species": "P(OtBu)2", "name": "bis(tert-butoxo)phosphorus", "formula": "C8H18O2P", "spin": "doublet", "⟨S²⟩_in_ωB97M-V": 0.753, "starts_relaxed": {"by the learned potential": 32, "by DFT, until clearly higher": 3}, "in_PBE0-D3(BJ)": {"bonds_to_the_centre": [{"ligand": "OtBu", "count": 1, "distances_Å": {"P–O": 1.62}, "bond_order": 0.94, "relaxed_force_constant_N_per_m": 431, "ligand's_intrinsic_charge_e": -0.37}, {"ligand": "OtBu", "count": 1, "distances_Å": {"P–O": 1.632}, "bond_order": 0.9, "relaxed_force_constant_N_per_m": 397, "ligand's_intrinsic_charge_e": -0.39}], "angles_degrees": {"O–P–O": [105]}, "centre's_charge_e": {"intrinsic": 0.76, "Bader": 1.53}, "centre's_intrinsic_spin_population": 0.84, "dipole_moment_D": 1.8, "highest_filled_level_eV": -5.1, "orbital_gap_eV": 3.55, "zero_point_energy_kJ_per_mol": 663.0, "entropy_at_298_K_J_per_mol_K": 498, "strongest_harmonic_infrared_bands_[cm⁻¹,km/mol]": [[923, 178], [943, 289], [989, 194], [1200, 111], [3138, 141]], "atoms_Å": "P 0.000 0.000 0.000; C -3.077 0.526 -1.631; C -2.193 1.467 -0.831; C -3.032 2.429 -0.012; C -1.237 2.220 -1.740; O -1.460 0.686 0.148; H -2.470 -0.167 -2.213; H -3.721 -0.047 -0.963; H -3.709 1.095 -2.316; H -3.677 1.878 0.674; H -3.658 3.039 -0.665; H -2.391 3.089 0.574; H -1.805 2.846 -2.430; H -0.628 1.531 -2.328; H -0.574 2.861 -1.158; C 0.913 -3.057 -0.499; C -0.322 -2.458 -1.151; C -1.569 -2.762 -0.339; C -0.470 -2.944 -2.580; O -0.146 -1.021 -1.264; H 0.829 -4.144 -0.452; H 1.032 -2.679 0.518; H 1.806 -2.801 -1.072; H -1.478 -2.361 0.672; H -1.715 -3.841 -0.267; H -2.451 -2.323 -0.806; H -1.344 -2.488 -3.049; H -0.592 -4.028 -2.602; H 0.412 -2.680 -3.163"}}, {"species": "OtBu", "name": "tert-butoxyl radical", "formula": "C4H9O", "smiles": "CC(C)(C)[O]", "spin": "doublet", "⟨S²⟩_in_ωB97M-V": 0.754}], "run_times": ["search over shapes, conformers and spins, with the learned potential OrbMol-v2, 3 runs (14 to 43 atoms): 17 to 286 s each on 4 vCPUs (AMD EPYC, Intel Xeon).", "PBE0-D3(BJ) relaxations and vibrations, in the DFT code, 2 runs (29 to 43 atoms): 258 to 405 s each on 16 vCPUs (AMD EPYC).", "single points in four functionals, with PBE0's charges and bond orders, in the DFT code, 2 runs (29 to 43 atoms): 83 to 302 s each on 16 vCPUs (AMD EPYC).", "PBE0-D3(BJ) relaxations and vibrations, in the DFT code (14 atoms): 50 s on 4 vCPUs (AMD EPYC).", "single points in four functionals, with PBE0's charges and bond orders, in the DFT code (14 atoms): 85 s on 4 vCPUs (AMD EPYC).", "CCSD(T) in a triple-zeta basis, and MP2 in a quadruple-zeta one, in the DFT code, 2 runs (29 to 43 atoms): 84 to 120 s each on one H200.", "CCSD(T) in a triple-zeta basis, and MP2 in a quadruple-zeta one, in the DFT code (14 atoms): 158 s on 16 vCPUs (AMD EPYC).", "PBE0-D3(BJ) single points of the two unrelaxed fragments, in the DFT code (29 atoms): 11 s on 16 vCPUs (AMD EPYC)."]}